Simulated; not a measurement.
{"formula": "PdAuGa", "space_group": "P-62m", "property": "electric field gradients and quadrupole couplings", "method": {"name": "r²SCAN", "program": "our DFT code", "known_error": "These runs use's own PAW data, which differ from the ground state's."}, "notes": ["The gradients are for atoms at rest. Vzz is the tensor's principal value of largest size. A coupling is the size of eQVzz/h, for the isotope's tabulated quadrupole moment Q (Stone, IAEA, INDC(NDS)-0833, 2021). A site's number counts its element's sites in the structure's order.", "Spin–orbit coupling is left out, which can move the gradients at and beside Au. In our tests it moved some heavy elements' by next to nothing, and Bi's in Bi₂Se₃ by over half."], "caution": "Some of these results are doubtful; see the notes after them.", "values": {"sites": {"Pd": {"Vzz_1e21_V_per_m2": 1.89, "asymmetry": 0.95, "isotope": "105Pd", "quadrupole_coupling_size_MHz": 30.1, "highest_NQR_line_MHz": 8.04}, "Au": {"Vzz_1e21_V_per_m2": -10.1, "asymmetry": 0.49, "Vzz_axis": "at right angles to c (towards a neighbouring Ga)", "isotope": "197Au", "quadrupole_coupling_size_MHz": 133, "highest_NQR_line_MHz": 69.1}, "Ga1": {"Vzz_1e21_V_per_m2": 0.24, "asymmetry": 0.0, "isotope": "69Ga", "quadrupole_coupling_size_MHz": 1.01, "highest_NQR_line_MHz": 0.503}, "Ga2": {"Vzz_1e21_V_per_m2": 7.52, "asymmetry": 0.0, "isotope": "69Ga", "quadrupole_coupling_size_MHz": 31.1, "highest_NQR_line_MHz": 15.6}}}, "structure": {"cell": {"a": 6.948, "c": 3.394}, "sites": [["Pd", "3f", 0.2757, 0, 0], ["Au", "3g", 0.6138, 0, 0.5], ["Ga", "1b", 0, 0, 0.5], ["Ga", "2c", "1/3", "2/3", 0]], "relaxed_in": "r²SCAN", "starting_structure": "a calculated one from the Alexandria database"}, "ground_state": {"method": "r²SCAN", "program": "our DFT code", "energy_above_hull_meV_per_atom": 0, "magnetic_order": "none"}, "notes_on_the_results": {"notes": ["By Löwdin's projections in our DFT code, Au's d orbitals hold 9.64 electrons, and dxy + dx²−y² − (dxz + dyz)/2 − dz² is −0.01, with z along the axis of Vzz. These counts move charge from anions to cations, so they compare only between sites with like neighbours, and to about 0.03 electron. A positive imbalance makes Vzz more positive, but uneven p orbitals, which aren't counted, often outweigh it.", "The gradient at Pd is what is left of large parts that cancel. In our repeats of gradients over 0.3 × 10²¹ V/m² that passed our other checks, our DFT code's and VASP's sizes differed by over a quarter at 3 of 36 sites of Pd.", "The gradient at Au is less sure than the known error says. Those of linear gold(I) were 11 to 38% too small, and those of square-planar gold(III) up to 1.9 mm/s off, most of all where the measured one is near zero.", "At Pd, Ga1 and Ga2, a coarser mesh of k-points may change the gradient by up to a quarter, or by 0.04 × 10²¹ V/m² where it is small.", "Where the asymmetry is near 1, Vzz's sign and axis say little."]}, "run_times": {"this_property": ["Our DFT code, r²SCAN single point with electric field gradients (9 atoms, 3,456 k-points): 83 s on 4 vCPUs (Intel Xeon).", "Our DFT code, r²SCAN single point with electric field gradients on a coarser k-mesh as a check (9 atoms, 1,539 k-points): 69 s on 4 vCPUs (Intel Xeon).", "Our DFT code, r²SCAN single point (9 atoms, 735 k-points): 31 s on 4 vCPUs (AMD EPYC).", "Together these used 12 vCPU-minutes."]}}